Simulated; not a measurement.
{"formula": "MnB2", "space_group": "Pmmn", "property": "altermagnetism and spin splitting", "method": {"name": "r²SCAN", "program": "dft", "known_error": "Its classing of a given order agreed with a second analysis for all 137 antiferromagnets in our tests, so it is as sure as the calculated order and structure."}, "notes": ["In the calculated order, spins are opposed in half of the Mn–Mn pairs at 2.77 Å and in all at 2.83 Å. The real crystal's pattern can be another.", "The remaining notes are on the crystal's structure and ground state.", "A non-collinear magnetic order, of which none was calculated, may be lower.", "r²SCAN can give a metal moments that are too large, or that the real one lacks, and can choose the wrong order."], "caution": "The crystal's structure or ground state is in some doubt; see the notes after the results.", "structure": {"origin_choice": 2, "cell": {"a": 2.833, "b": 4.321, "c": 3.828}, "sites": [["Mn", "2a", 0.25, 0.25, 0.1323], ["B", "4e", 0.25, 0.046, 0.6327]], "relaxed_in": "r²SCAN", "starting_structure": "a calculated one from the Alexandria database"}, "values": {"is_altermagnet": false, "largest_spin_moment_within_a_sphere_μB": 1.11}, "measured": ["Measured on MnB2 (P6/mmm): ordered moment 2.6 μB (powder, for Mn, neutron diffraction).", "Measured on MnB2 (P6/mmm): ordered moment 2.6 μB (for Mn, by neutron diffraction)."], "ground_state": {"method": "r²SCAN", "program": "dft", "energy_above_hull_meV_per_atom": 93, "magnetic_order": "antiferromagnetic"}, "notes_on_the_results": {"notes": ["It isn't an altermagnet, since a translation takes one spin's atoms to the other's, which makes the two spins' bands the same at every k-point. None of the orders that were searched is one.", "The remaining notes are on the crystal's structure and ground state.", "Another structure of this formula, a measured one (COD 9015638) in space group P6/mmm, lies 89 meV per atom below the crystal."]}}